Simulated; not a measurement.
{"formula": "Nd3MnAlS7", "space_group": "P6_3", "property": "altermagnetism and spin splitting", "method": {"name": "r²SCAN", "program": "our DFT code", "known_error": "Its classing of a given order agreed with a second analysis for all 137 antiferromagnets in our tests, and r²SCAN overstated the largest splitting by 40% in the one metal that we set against photoemission (Yang et al., arXiv:2405.12575)."}, "notes": ["These values belong to the calculated collinear order, which may well not be the real one, and another order would have others.", "A mean splitting is over a k-mesh with points where symmetry allows no splitting, which in our tests made it typically 5% too low, and can hide most of a small one.", "The class leaves out the moments of the 4f electrons that are held in the core, and so holds only while those have no order of their own.", "The remaining notes are on the crystal's structure and ground state.", "Nd is calculated as trivalent, with its 4f electrons held in the core, so their moment and levels are left out. Its PAW file is pslibrary's, regenerated with an added f projector that was set by agreement with VASP.", "r²SCAN can choose the wrong magnetic order, or give one to a crystal that really has none."], "caution": "Some of these results are doubtful; see the notes after them.", "structure": {"cell": {"a": 10.009, "c": 6.146}, "sites": [["Nd", "6c", 0.1466, 0.3774, 0], ["Mn", "2a", 0, 0, 0.3016], ["Al", "2b", "1/3", "2/3", 0.4213], ["S", "2b", "1/3", "2/3", 0.783], ["S", "6c", 0.0951, 0.2373, 0.565], ["S", "6c", 0.0981, 0.5776, 0.2735]], "relaxed_in": "r²SCAN", "starting_structure": "a calculated one from the Materials Project"}, "values": {"is_altermagnet_without_4f_moments": true, "largest_spin_moment_within_a_sphere_without_4f_moments_μB": 4.22, "wave_type": "g", "mean_splitting_in_the_top_1_eV_of_filled_states_eV": 0.018, "mean_splitting_in_the_bottom_1_eV_of_empty_states_eV": 0.018, "largest_splitting_in_those_filled_states_eV": 0.063, "is_clearly_below_other_sorts_of_order": false, "best_other_order_less_best_altermagnet_meV_per_magnetic_atom": 0.0}, "ground_state": {"method": "r²SCAN", "program": "our DFT code", "energy_above_hull_meV_per_atom": 0, "magnetic_order_without_4f_moments": "antiferromagnetic"}, "notes_on_the_results": {"notes": ["In the calculated order, spins are opposed in all of the Mn–Mn pairs at 3.07 Å. The real crystal's pattern can be another.", "It is an altermagnet, of g-wave type. No translation or inversion takes one spin's atoms to the other's, but a sixfold screw rotation does. So the two spins' bands are split, with a sign that changes across four surfaces through Γ. Of the orders that were searched, the best that isn't an altermagnet lies within 0.5 meV per Mn of it, which is too close to rank. That compares the best order of each sort on the structure and k-points of the search's rougher runs, and so leaves out what each gains by relaxing. The two oppose about the same shares of the near pairs of spins, so a list of orders by those shares may show them as one. An order that alternates from cell to cell is no altermagnet. For each of the 3 distinct ways to double the cell, the one that is most like this order was also run, with no atom moved from this order's own relaxed structure. The lowest of those, which alternates across the (100) planes, lies within 0.5 meV per Mn of it, which is too close to rank. The energy that is given for the best other order counts the lowest of the doubled cells too.", "The splittings leave out spin–orbit coupling, and are between each band and the same band of the other spin at its k-point. The largest splitting found in the top 1 eV of the filled states is 0.063 eV, between −0.10 and −0.03 eV from the valence top, at a point near k = (0.25, 0.08, 0.38). Bands are paired in order of energy, which understates a splitting where they cross. Here k is in the reciprocal axes of the conventional cell.", "The remaining notes are on the crystal's structure and ground state.", "Without a U, the gap in r²SCAN of a compound with moments on an open d shell can be several times too narrow."]}, "run_times": {"this_property": ["Our DFT code, r²SCAN single point, 3 runs (48 atoms, 48 k-points, spin-polarised): 33 to 76 s each on 16 vCPUs (AMD EPYC), summing to 2.9 min."]}}